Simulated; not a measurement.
{"formula": "Ag2ZnI4", "space_group": "Pmn2_1", "property": "electric field gradients and quadrupole couplings", "method": {"name": "r²SCAN+rVV10", "program": "dft", "known_error": "In our tests on 74 crystals, 83 quadrupole couplings of various elements lay typically 10% from the measured ones, and within 25% four times in five, though small ones can be far off."}, "notes": ["The gradients are for atoms at rest. Vzz is the tensor's principal value of largest size. A coupling is the size of eQVzz/h, for the isotope's tabulated quadrupole moment Q (Stone, IAEA, INDC(NDS)-0833, 2021). A site's number counts its element's sites in the structure's order.", "Spin–orbit coupling is left out, which can move the gradients at and beside I. In our tests it moved some heavy elements' by next to nothing, and Bi's in Bi₂Se₃ by over half.", "The remaining notes are on the crystal's structure and ground state.", "r²SCAN+rVV10 puts Cu's and Ag's filled d levels too high, so such a compound's gap is typically 1 to 2 eV too narrow, and can close.", "With spin–orbit coupling a gap in r²SCAN+rVV10 is usually too narrow, so it needn't be nearer the real one than the gap without."], "caution": "Some of these results are doubtful; see the notes after them.", "structure": {"cell": {"a": 8.817, "b": 7.617, "c": 7.245}, "sites": [["Ag", "4b", 0.2451, 0.1829, 0], ["Zn", "2a", 0, 0.6758, 0.0072], ["I", "2a", 0, 0.3639, 0.1619], ["I", "2a", 0, 0.6407, 0.6486], ["I", "4b", 0.2525, 0.8264, 0.1117]], "relaxed_in": "r²SCAN+rVV10", "starting_structure": "a calculated one from the Materials Project"}, "values": {"sites": {"Ag": {"Vzz_1e21_V_per_m2": -2.04, "asymmetry": 0.3}, "Zn": {"Vzz_1e21_V_per_m2": 0.59, "asymmetry": 0.44, "isotope": "67Zn", "quadrupole_coupling_size_MHz": 1.73, "highest_NQR_line_MHz": 0.501}, "I1": {"Vzz_1e21_V_per_m2": 21.8, "asymmetry": 0.66, "Vzz_axis": "at 15° to its shortest bond (to Zn)", "isotope": "127I", "quadrupole_coupling_size_MHz": 363, "highest_NQR_line_MHz": 102}, "I2": {"Vzz_1e21_V_per_m2": 26.1, "asymmetry": 0.85, "Vzz_axis": "towards a neighbouring Zn", "isotope": "127I", "quadrupole_coupling_size_MHz": 434, "highest_NQR_line_MHz": 118}, "I3": {"Vzz_1e21_V_per_m2": -25.5, "asymmetry": 0.83, "Vzz_axis": "at 81° to its shortest bond (to Zn)", "isotope": "127I", "quadrupole_coupling_size_MHz": 424, "highest_NQR_line_MHz": 115}}}, "ground_state": {"method": "r²SCAN+rVV10", "program": "dft", "energy_above_hull_meV_per_atom": 7, "magnetic_order": "none"}, "notes_on_the_results": {"notes": ["By Löwdin's projections, I1's p orbital along the axis of Vzz holds 1.76 electrons, and the two across it 1.87 each on average; I2's p orbital along the axis of Vzz holds 1.75 electrons, and the two across it 1.88 each on average; I3's p orbital along the axis of Vzz holds 1.92 electrons, and the two across it 1.79 each on average. These counts move charge from anions to cations, so they compare only between sites with like neighbours, and to about 0.03 electron. In our tests an imbalance of under 0.2 electron followed the gradient poorly.", "Where the asymmetry is near 1, Vzz's sign and axis say little."]}, "run_times": {"this_property": ["r²SCAN+rVV10 single point with electric field gradients (14 atoms, 96 k-points): 22 s on 16 vCPUs (AMD EPYC).", "r²SCAN+rVV10 single point (14 atoms, 96 k-points): 30 s on 16 vCPUs (AMD EPYC).", "Together these used 14 vCPU-minutes."]}}